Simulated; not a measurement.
{"formula": "MgB9N", "space_group": "R-3m", "property": "phonon spectrum", "method": {"name": "harmonic phonons by finite displacements in r²SCAN", "program": "The DFT code for the forces and phonopy 4.13 for the interpolation, with our own scripts for the force constants and sums", "known_error": "In our tests of r²SCAN on insulators without moments, the highest optical frequency at Γ, without any longitudinal shift, was typically 1.3% from the measured one (91 crystals) and the entropy at 298 K 1.2% (62), with nine in ten within about 6 and 4%, but one soft polar mode was 30% too low."}, "notes": ["The force constants are from frozen waves at 4 distinct wavevectors, on a superlattice that is at least 10 Å across.", "The LO–TO splitting is from Born charges and ε∞ found by perturbation theory with r²SCAN.", "The sums over the modes are given whether or not the crystal survives to each temperature, and leave out anharmonicity and thermal expansion.", "An instability between the calculated wavevectors could be missed, as could a weak one to a uniform strain.", "The Debye temperature is that of a Debye spectrum with the same mean frequency, and can lie far from the usual one, which rests on the sound waves.", "The dispersion's lines are in the reciprocal axes of the conventional cell, and run from Γ up to the wave that doubles the primitive cell. A point with * is interpolated, which is least sure for the lowest branches, and can make a real mode imaginary. At ζ = 0 the longitudinal modes have their shift for that direction.", "Wavevectors q are in the reciprocal axes of the conventional cell.", "The remaining notes are on the crystal's structure and ground state.", "The gap in r²SCAN is typically 20 to 30% too narrow, by our tests."], "structure": {"cell": {"a": 5.478, "c": 19.987}, "sites": [["Mg", "6c", 0, 0, 0.1959], ["B", "18h", 0.1059, 0.8941, 0.5362], ["B", "18h", 0.1078, 0.8922, 0.0676], ["B", "18h", 0.1562, 0.8438, 0.6827], ["N", "6c", 0, 0, 0.3004]], "relaxed_in": "r²SCAN", "starting_structure": "a measured one from the Crystallography Open Database"}, "values": {"has_imaginary_modes": false, "highest_frequency_cm-1": 1212, "optical_frequencies_at_gamma_cm-1": [136, 136, 172, 172, 241, 286, 286, 293, 313, 420, 420, 437, 505, 529, 529, 543, 550, 561, 561, 585, 585, 637, 637, 648, 648, 653, 674, 674, 684, 699, 760, 760, 773, 780, 800, 802, 802, 802, 802, 811, 811, 813, 818, 837, 837, 876, 876, 878, 878, 918, 941, 1040, 1056, 1084, 1084, 1096, 1096, 1114, 1114, 1138, 1138, 1153, 1210], "frequencies_at_zone_boundary_cm-1": {"q = (1/2, 0, 1/2)": [116, 144, 175, 205, 214, 241, 286, 331, 332, 340, 376, 410, 410, 423, 434, 443, 470, 486, 510, 550, 552, 578, 587, 602, 610, 621, 632, 633, 661, 680, 692, 702, 702, 717, 741, 762, 766, 767, 778, 782, 792, 797, 807, 815, 822, 830, 833, 855, 855, 866, 898, 902, 919, 951, 1048, 1054, 1074, 1108, 1111, 1119, 1120, 1125, 1126, 1128, 1146, 1204], "q = (0, 1/2, 1)": [116, 142, 177, 200, 227, 250, 278, 280, 293, 382, 398, 406, 418, 430, 442, 456, 459, 502, 530, 548, 552, 568, 579, 620, 622, 623, 624, 634, 641, 667, 668, 690, 711, 717, 720, 751, 756, 768, 783, 793, 799, 803, 805, 814, 816, 831, 851, 857, 869, 875, 877, 920, 926, 928, 1050, 1054, 1074, 1108, 1111, 1112, 1118, 1132, 1133, 1142, 1143, 1201], "q = (0, 0, 3/2)": [119, 119, 163, 163, 194, 196, 196, 278, 290, 290, 362, 376, 405, 409, 418, 418, 505, 505, 521, 540, 540, 553, 591, 591, 626, 626, 627, 668, 669, 669, 709, 709, 736, 748, 748, 768, 785, 785, 794, 794, 800, 801, 806, 811, 811, 826, 826, 826, 879, 879, 890, 890, 920, 947, 1041, 1056, 1087, 1087, 1098, 1098, 1114, 1114, 1133, 1133, 1151, 1212]}, "dispersion_cm-1": {"(ζ, 0, 0)": {"ζ = 0": [0, 0, 0, 136, 172, 172, 207, 241, 286, 286, 293, 313, 420, 427, 437, 505, 529, 529, 543, 550, 561, 562, 585, 585, 637, 637, 648, 648, 653, 674, 674, 684, 699, 760, 760, 773, 780, 800, 802, 802, 802, 805, 811, 813, 813, 818, 837, 837, 876, 876, 878, 878, 918, 941, 1040, 1056, 1084, 1096, 1096, 1114, 1114, 1114, 1138, 1140, 1153, 1210], "ζ = 3/4*": [116, 130, 176, 179, 201, 230, 242, 291, 325, 327, 348, 364, 393, 414, 429, 459, 489, 507, 518, 534, 554, 554, 587, 600, 625, 642, 648, 657, 658, 667, 674, 694, 707, 730, 754, 769, 777, 782, 785, 790, 806, 806, 806, 815, 822, 824, 829, 834, 865, 877, 878, 893, 932, 945, 1045, 1056, 1077, 1100, 1108, 1111, 1117, 1119, 1129, 1138, 1146, 1207], "ζ = 3/2": [116, 142, 177, 200, 227, 250, 278, 280, 293, 382, 398, 406, 418, 430, 442, 456, 459, 502, 530, 548, 552, 568, 579, 620, 622, 623, 624, 634, 641, 667, 668, 690, 711, 717, 720, 751, 756, 768, 783, 793, 799, 803, 805, 814, 816, 831, 851, 857, 869, 875, 877, 920, 926, 928, 1050, 1054, 1074, 1108, 1111, 1112, 1118, 1132, 1133, 1142, 1143, 1201]}, "(ζ, ζ, 0)": {"ζ = 0": [0, 0, 0, 136, 172, 172, 207, 241, 286, 286, 293, 313, 420, 427, 437, 505, 529, 529, 543, 550, 561, 562, 585, 585, 637, 637, 648, 648, 653, 674, 674, 684, 699, 760, 760, 773, 780, 800, 802, 802, 802, 805, 811, 813, 813, 818, 837, 837, 876, 876, 878, 878, 918, 941, 1040, 1056, 1084, 1096, 1096, 1114, 1114, 1114, 1138, 1140, 1153, 1210], "ζ = 1/3*": [106, 163, 170, 216, 224, 236, 302, 336, 350, 361, 363, 398, 420, 436, 440, 469, 477, 477, 481, 542, 557, 567, 595, 602, 608, 616, 645, 653, 662, 666, 666, 678, 683, 714, 732, 754, 775, 778, 785, 789, 799, 805, 809, 810, 820, 831, 831, 853, 857, 858, 903, 913, 918, 940, 1050, 1051, 1081, 1112, 1112, 1114, 1115, 1132, 1132, 1135, 1141, 1202], "ζ = 1/2": [116, 142, 177, 200, 227, 250, 278, 280, 293, 382, 398, 406, 418, 430, 442, 456, 459, 502, 530, 548, 552, 568, 579, 620, 622, 623, 624, 634, 641, 667, 668, 690, 711, 717, 720, 751, 756, 768, 783, 793, 799, 803, 805, 814, 816, 831, 851, 857, 869, 875, 877, 920, 926, 928, 1050, 1054, 1074, 1108, 1111, 1112, 1118, 1132, 1133, 1142, 1143, 1201]}, "(0, 0, ζ)": {"ζ = 0": [0, 0, 0, 136, 136, 172, 172, 241, 286, 286, 313, 321, 420, 420, 437, 512, 529, 529, 543, 550, 561, 561, 585, 585, 637, 637, 648, 648, 653, 674, 674, 687, 699, 760, 760, 773, 780, 800, 802, 802, 802, 802, 811, 811, 813, 823, 837, 837, 876, 876, 878, 878, 918, 941, 1040, 1056, 1084, 1084, 1096, 1096, 1114, 1114, 1138, 1138, 1154, 1210], "ζ = 3/4*": [93, 93, 143, 143, 144, 179, 179, 249, 296, 296, 329, 338, 410, 410, 430, 477, 526, 526, 532, 550, 550, 551, 583, 583, 637, 637, 646, 652, 652, 661, 689, 689, 728, 765, 765, 771, 787, 787, 789, 799, 799, 800, 808, 808, 810, 825, 833, 833, 877, 877, 885, 885, 919, 944, 1040, 1056, 1085, 1085, 1097, 1097, 1114, 1114, 1135, 1135, 1153, 1211], "ζ = 3/2": [119, 119, 163, 163, 194, 196, 196, 278, 290, 290, 362, 376, 405, 409, 418, 418, 505, 505, 521, 540, 540, 553, 591, 591, 626, 626, 627, 668, 669, 669, 709, 709, 736, 748, 748, 768, 785, 785, 794, 794, 800, 801, 806, 811, 811, 826, 826, 826, 879, 879, 890, 890, 920, 947, 1041, 1056, 1087, 1087, 1098, 1098, 1114, 1114, 1133, 1133, 1151, 1212]}}, "density_of_states": {"bin_width_cm-1": 100, "percent_of_modes": [0, 6, 5, 6, 9, 9, 13, 12, 16, 4, 5, 12, 2]}, "mean_frequency_cm-1": 692, "mean_frequency_by_element_cm-1": {"Mg": 208, "B": 742, "N": 727}, "debye_temperature_of_the_mean_frequency_K": 1327, "widest_gap_cm-1": 89, "branch_groups": [{"branches": 54, "range_cm-1": [0, 951], "kinetic_energy_percent": {"B": 81, "Mg": 11}}, {"branches": 2, "range_cm-1": [1040, 1058], "kinetic_energy_percent": {"B": 95}}, {"branches": 9, "range_cm-1": [1074, 1154], "kinetic_energy_percent": {"B": 83, "N": 17}}, {"branches": 1, "range_cm-1": [1201, 1212], "kinetic_energy_percent": {"B": 100}}], "zero_point_energy_meV_per_atom": 128.7, "vibrational_free_energy_meV_per_atom": {"50 K": 129, "100 K": 128, "200 K": 126, "298 K": 120, "600 K": 80, "1000 K": -20}, "vibrational_entropy_J_per_K_mol_atoms": {"50 K": 0.2, "100 K": 1.0, "200 K": 3.8, "298 K": 7.3, "600 K": 18.4, "1000 K": 29.3}, "isochoric_heat_capacity_J_per_K_mol_atoms": {"50 K": 0.5, "100 K": 2.1, "200 K": 6.7, "298 K": 11.4, "600 K": 19.5, "1000 K": 22.7}, "isochoric_specific_heat_at_298_K_J_per_g_K": 0.928, "mean_on_site_force_constant_N_per_m": {"Mg": 76, "B": 391, "N": 498}, "rms_displacement_along_one_axis_at_298_K_Å": {"Mg": 0.104, "B": 0.057, "N": 0.054}, "rms_displacement_along_one_axis_at_0_K_Å": {"Mg": 0.062, "B": 0.05, "N": 0.045}, "rms_displacement_by_axis_at_298_K_Å": {"Mg": {"c": 0.076, "perpendicular to c": 0.116}, "B": {"c": 0.058, "perpendicular to c": 0.057}, "N": {"c": 0.063, "perpendicular to c": 0.048}}}, "ground_state": {"method": "r²SCAN", "program": "dft", "energy_above_hull_meV_per_atom": 0, "magnetic_order": "none"}, "notes_on_the_results": {"notes": ["The optical frequencies at Γ are without the shift of the longitudinal modes, which takes none above the highest.", "The zone's boundary is listed only where a wave doubles the cell. The softest mode there has 99% of its kinetic energy on Mg, and moves the atoms mostly perpendicular to c. Mg moves furthest."]}, "run_times": {"this_property": ["r²SCAN single point (22 atoms, 200 k-points): 12 s on 4 vCPUs (AMD EPYC).", "r²SCAN single point, 62 runs: from 10 s (22 atoms, 200 k-points) to 53 s (44 atoms, 100 k-points) on 16 vCPUs, summing to 23 min.", "r²SCAN DFPT permittivity and Born charges with their ground state (22 atoms, 108 k-points, further k-points of its own for the field's response): 44 s on 4 vCPUs (Intel Xeon 6975P-C).", "phonopy, phonon spectrum and thermal properties from given force constants (22 atoms): 28 s on 4 vCPUs (Intel Xeon).", "phonopy, phonon density of states from given force constants (22 atoms): 14 s on 4 vCPUs (Intel Xeon).", "phonopy, phonon dispersion from given force constants (22 atoms): 3 s on 4 vCPUs (Intel Xeon).", "Together these used 6.3 vCPU-hours."]}}